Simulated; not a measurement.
{"formula": "Sr2Cu2ZnAl", "space_group": "Ibam", "property": "relaxed structure and formation energy", "method": {"name": "r²SCAN", "program": "dft", "known_error": "On alloys and other crystals with few anions or none in our tests, it missed measured formation enthalpies by 0.05 eV per atom and volumes by 1.5% on average. Its competing phases and elements may have used any of our builds. Put on one zero, their energies agreed within 0.13 meV per atom in nine of ten, but about one magnetic run in fifty ended in another state."}, "notes": ["A learned potential took the relaxation's first steps, and DFT finished it. No distortion of lower symmetry was looked for, except any that an order of spins or orbitals brings, so the crystal may be unstable against one.", "The hull is built from a list of measured and predicted phases of these elements, in the same method. Most of those were relaxed by a learned potential and then loosely by DFT, which in a few left the potential's cell as it was.", "In our tests the cohesive energies of 22 transition metals missed by 0.4 eV per atom on average, and a compound carries its elements' errors in proportion.", "The states at the Fermi level are averaged over about 0.1 eV.", "The formation energy is relative to fcc Sr (ferromagnetic in r²SCAN, unlike the real metal; the moments lower that metal by about 8 meV per Sr atom), fcc Cu, hcp Zn and fcc Al.", "Our list of phases has no other structure of this formula, so none was compared."], "structure": {"cell": {"a": 6.063, "b": 15.742, "c": 6.022}, "sites": [["Sr", "8j", 0.2447, 0.1614, 0], ["Cu", "8j", 0.2445, 0.4153, 0], ["Zn", "4a", 0, 0, 0.25], ["Al", "4b", 0.5, 0, 0.25]], "relaxed_in": "r²SCAN", "before_relaxation": {"source": "a calculated one from the Alexandria database", "space_group": "Ibam", "cell": {"a": 6.098, "b": 15.539, "c": 6.123}, "sites": [["Sr", "8j", 0.2428, 0.1634, 0], ["Cu", "8j", 0.2413, 0.4114, 0], ["Zn", "4a", 0, 0, 0.25], ["Al", "4b", 0.5, 0, 0.25]]}}, "values": {"formation_energy_eV_per_atom": -0.147, "energy_above_hull_meV_per_atom": 92, "cohesive_energy_eV_per_atom": 2.89, "band_gap_eV": 0.0, "states_at_fermi_level_per_eV_per_atom": 0.69, "unenhanced_sommerfeld_coefficient_mJ_per_K2_per_mol_of_atoms": 1.64, "density_g_per_cm3": 4.56, "volume_Å3_per_atom": 23.95, "magnetic_order": "none", "dimensions_of_bonding": 3, "is_polar": false, "nearest_neighbours_Å": {"Cu–Al": 2.5, "Cu–Zn": 2.54, "Sr–Cu": 3.24}, "neighbours": {"Sr": "6 Cu (4 at 3.24 to 3.26 and 2 at 3.87 to 4.00 Å), 2 Zn at 3.30 Å, 2 Al at 3.33 Å and 8 Sr at 4.11 to 4.32 Å", "Cu": "2 Al at 2.50 Å, 2 Zn at 2.54 Å, 6 Sr (4 at 3.24 to 3.26 and 2 at 3.87 to 4.00 Å) and 4 Cu (1 at 3.99, 2 at 4.02 and 1 at 4.09 Å)", "Zn": "4 Cu at 2.54 Å, 2 Zn at 3.01 Å, 2 Al at 3.03 Å and 4 Sr at 3.30 Å [distorted cuboctahedron]", "Al": "4 Cu at 2.50 Å, 2 Al at 3.01 Å, 2 Zn at 3.03 Å and 4 Sr at 3.33 Å [distorted cuboctahedron]"}, "lowest_mixture_of_other_formulas": [{"formula": "SrCu2Al", "space_group": "R-3m", "share_of_atoms": 0.667, "formation_energy_eV_per_atom": -0.258, "structure_is_by_analogy": true}, {"formula": "SrZn", "space_group": "Pnma", "share_of_atoms": 0.333, "formation_energy_eV_per_atom": -0.201, "structure_is_from": "the Materials Project"}], "energy_above_that_mixture_meV_per_atom": 92}, "notes_on_the_results": {"notes": ["No lower state came from starting with parallel spins."]}, "run_times": {"relaxation_and_ground_state": ["The learned potential PET-MAD, first guess at the structure, which DFT may not use (12 atoms): 12 s on 4 vCPUs (Intel Xeon).", "r²SCAN single point, 4 runs (12 atoms): from 14 s (120 k-points, light settings) to 26 s (120 k-points, spin-polarised, light settings) on 4 vCPUs (AMD EPYC), summing to 82 s.", "r²SCAN single point (12 atoms, 320 k-points): 11 s on 16 vCPUs (AMD EPYC).", "r²SCAN relaxation, 2 runs (12 atoms): 16 s (144 k-points, 8 steps) and 21 s (320 k-points, 6 steps) on 16 vCPUs (AMD EPYC).", "r²SCAN single point with band energies (12 atoms, 147 k-points, bands at 169 k-points): 16 s on 16 vCPUs (AMD EPYC).", "Together these used 23 vCPU-minutes."]}}